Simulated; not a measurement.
{"formula": "PrZr2F11", "space_group": "Ibam", "property": "lattice thermal conductivity", "of": {"temperature_K": 300}, "method": {"name": "the phonons' Boltzmann equation with three-phonon, four-phonon and isotope scattering, and wave-like tunnelling between branches, on forces from r²SCAN", "program": "Our DFT code, phono3py 4.13 and FourPhonon 1.3, with our own scripts for the force constants", "known_error": "In our test of r²SCAN near 300 K on 7 crystals with such strongly damped phonons, it was typically a factor of 1.4 from the measured value, and mostly too low."}, "notes": ["The conductivity is a mean over directions, for the perfect lattice as it is at 0 K, whether or not that survives to this temperature.", "The force constants were fitted to the forces in 50 randomly displaced supercells, with Born charges found by perturbation theory in our DFT code with r²SCAN.", "The strongest bonds set the cubic forces' share, which says little of a loosely held atom.", "The carriers' medians are weighted by the heat that each mode carries, and that of the free path needn't be the product of the other two. These medians follow whichever modes still carry the heat, so more scattering can raise them.", "Branches are counted from the lowest at each wavevector.", "The phonons' mesh has 250 wavevectors, and a listed mode's share of the heat is that of all its equivalent wavevectors together. The modes nearest Γ also stand for the longer waves that the mesh misses, so their shares, and those of the lowest frequencies, depend on the mesh. The four-phonon rates are sampled at random, so the lifetime and share of a mode that is scattered mostly that way can be far off.", "Tunnelling between branches is in the conductivity, and is left out of the shares of the heat and of the medians.", "The 4f levels of Pr, which scatter phonons and hold heat in a real crystal, are left out.", "An element's sites are numbered in the order in which the structure lists them.", "Wavevectors q are in the reciprocal axes of the conventional cell.", "Our tests of these vibrations against measurement had no crystal with a partly filled 4f shell in the core.", "The remaining notes are on the crystal's structure and ground state.", "Pr is calculated as trivalent, with its 4f electrons held in the core, so their moment and levels are left out. Its PAW file is pslibrary's, regenerated with an added f projector that was set by agreement with VASP.", "Pr's filled 4f level can really lie above the anions' bands, and narrow the gap greatly.", "The gap in r²SCAN is usually too narrow, unless a real 4f level lies inside it."], "caution": "Some of these results are doubtful; see the notes after them.", "values": {"conductivity_W_per_m_K": 1.2, "conductivity_by_axis_W_per_m_K": {"a": 1.4, "b": 1.4, "c": 0.83}, "isotopically_pure_conductivity_W_per_m_K": 1.2, "conductivity_in_100_nm_grains_W_per_m_K": 1.1, "conductivity_by_axis_within_one_100_nm_grain_W_per_m_K": {"a": 1.4, "b": 1.3, "c": 0.77}, "frequency_below_which_heat_is_carried_in_100_nm_grains_cm-1": {"50%": 70, "90%": 272}, "percent_of_heat_by_the_lowest_three_branches_in_100_nm_grains": 33, "lattice_thermal_diffusivity_mm2_per_s": 0.53, "isochoric_heat_capacity_MJ_per_m3_K": 2.27, "heat_carriers": {"median_free_path_nm": 2.1, "median_speed_km_per_s": 2.1, "median_lifetime_ps": 1.1, "percent_of_heat_capacity_that_carries_half_the_heat": 1.6}, "frequency_below_which_heat_is_carried_cm-1": {"50%": 64, "90%": 264}, "percent_of_heat_by_frequency_cm-1": {"0 to 50": 36, "50 to 100": 27, "100 to 150": 13, "150 to 200": 7, "200 to 250": 5, "250 to 300": 5, "300 to 350": 2, "over 350": 3}, "percent_of_heat_by_branch": {"1": 12, "2": 15, "3": 9, "4": 9, "5": 8, "6": 4, "7 to 84": 43}, "modes_that_carry_the_most_heat": [{"branch": 5, "at": "q = (1/5, 0, 0)", "equivalent_wavevectors": 2, "frequency_cm-1": 56, "speed_km_per_s": 5.8, "lifetime_ps": 4.7, "percent_of_heat": 4.2}, {"branch": 4, "at": "q = (0, 1/5, 0)", "equivalent_wavevectors": 2, "frequency_cm-1": 41, "speed_km_per_s": 6.0, "lifetime_ps": 5.2, "percent_of_heat": 3.7}, {"branch": 2, "at": "q = (0, 0, 1/5)", "equivalent_wavevectors": 2, "frequency_cm-1": 22, "speed_km_per_s": 3.5, "lifetime_ps": 16, "percent_of_heat": 3.4}, {"branch": 2, "at": "q = (0, 1/5, 1/5)", "equivalent_wavevectors": 4, "frequency_cm-1": 33, "speed_km_per_s": 3.4, "lifetime_ps": 8.3, "percent_of_heat": 3.3}, {"branch": 1, "at": "q = (0, 1/5, 1/5)", "equivalent_wavevectors": 4, "frequency_cm-1": 23, "speed_km_per_s": 2.6, "lifetime_ps": 13, "percent_of_heat": 2.9}, {"branch": 2, "at": "q = (0, 1/5, 0)", "equivalent_wavevectors": 2, "frequency_cm-1": 26, "speed_km_per_s": 3.9, "lifetime_ps": 7.8, "percent_of_heat": 2.3}, {"branch": 6, "at": "q = (1/5, 1/5, 0)", "equivalent_wavevectors": 4, "frequency_cm-1": 70, "speed_km_per_s": 5.7, "lifetime_ps": 1.6, "percent_of_heat": 2.0}, {"branch": 3, "at": "q = (0, 0, 1/5)", "equivalent_wavevectors": 2, "frequency_cm-1": 30, "speed_km_per_s": 4.8, "lifetime_ps": 5.0, "percent_of_heat": 2.0}], "heat_capacity_weighted_anharmonic_linewidth_percent_of_frequency": 6.4, "cubic_forces_at_classical_thermal_displacements_percent_of_harmonic": 17, "four_phonon_percent_of_heat_carrying_phonons_scattering": 27, "tunnelling_percent_of_conductivity": 47}, "structure": {"cell": {"a": 7.801, "b": 10.098, "c": 11.017}, "sites": [["Pr", "4a", 0, 0, 0.25], ["Zr", "8j", 0.1329, 0.3193, 0], ["F", "4d", 0.5, 0, 0], ["F", "8j", 0.13, 0.7193, 0], ["F", "16k", 0.1028, 0.1858, 0.1365], ["F", "16k", 0.2353, 0.0766, 0.3714]], "relaxed_in": "r²SCAN", "starting_structure": "a measured one from the Crystallography Open Database"}, "ground_state": {"method": "r²SCAN", "program": "our DFT code", "energy_above_hull_meV_per_atom": 10, "magnetic_order_without_4f_moments": "none"}, "notes_on_the_results": {"notes": ["The conductivity would be 26% higher without four-phonon scattering, and unchanged in the relaxation-time approximation.", "Our own correction for the longest sound waves, which phono3py's mesh samples poorly, gives 7% of the conductivity.", "The grains' walls are taken to scatter every phonon. The conductivity in grains includes 0.56 W/(m K) of tunnelling, which was calculated again with the walls' scattering added to the modes' widths. The values by axis within one grain include tunnelling.", "Tunnelling isn't calculated again for the mean values without four-phonon scattering and with one isotope of each element, but is held at 0.56 W/(m K).", "By the fitted force constants, the lowest optical mode at Γ is 32 cm⁻¹, with 94% of its kinetic energy on F (62% on F3 and 18% on F4); and the lowest mode of the waves that double the cell, at q = (1/2, 0, 1/2), is 42 cm⁻¹, with 81% of its kinetic energy on F (46% on F3 and 28% on F4). Under 40 cm⁻¹ the fit can be off by tens of cm⁻¹, and can hide a weak instability. A mode can be low because its atoms are heavy, so these shares needn't show which atom is held most loosely.", "At 300 K its phonons are strongly damped. Heat then also shifts their frequencies, which is left out, and can change the value by a third or more.", "A separate calculation of its harmonic spectrum, by frozen waves, found no imaginary mode at its own wavevectors."]}, "run_times": {"this_property": ["Drawing of randomly displaced supercells: 2 s on 4 vCPUs (Intel Xeon).", "Our DFT code, r²SCAN single point, 54 runs: from 10 s (112 atoms, 2 k-points) to 31 s (112 atoms, 2×2×2 k-mesh) on 16 vCPUs (AMD EPYC), summing to 16 min.", "Our DFT code, r²SCAN DFPT permittivity and Born charges with their ground state (28 atoms, 3×3×3 k-mesh): 2.5 min on 16 vCPUs (AMD EPYC).", "phono3py and FourPhonon, phonon Boltzmann transport with three-phonon scattering and randomly sampled four-phonon processes, after a fit of force constants to given forces (28 atoms, 250 three-phonon q-points): 5.3 min on 16 vCPUs (AMD EPYC).", "Together these used 6.4 vCPU-hours."]}}